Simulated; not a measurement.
{"formula": "Cs2ThI2Br4", "space_group": "I4/mmm", "property": "Bader charges", "method": {"name": "r²SCAN+rVV10, with Bader's analysis of the density", "program": "our DFT code", "known_error": "In our tests on over 100 crystals, our DFT code's and VASP's mean charges of an element differed by 0.01 e in the median, and by about 0.3 e at most, in perchlorates, where our DFT code's match a calculation with all the electrons."}, "notes": ["A Bader charge is not an oxidation state: in a salt it's usually smaller, and in an alloy it also counts how the atoms share the space.", "Our own script averages the atoms' charges, and gives any maximum of the density on a bond between two like atoms of a non-metal or metalloid to those atoms.", "The values leave out spin–orbit coupling.", "The remaining notes are on the crystal's structure and ground state.", "The gap of a halide in r²SCAN+rVV10 is typically 25 to 35% too narrow, by our tests.", "With spin–orbit coupling a gap in r²SCAN+rVV10 is usually too narrow, so it needn't be nearer the real one than the gap without."], "structure": {"cell": {"a": 8.015, "c": 11.608}, "sites": [["Cs", "4d", 0, 0.5, 0.25], ["Th", "2a", 0, 0, 0], ["I", "4e", 0, 0, 0.2648], ["Br", "8h", 0.2491, 0.2491, 0]], "relaxed_in": "r²SCAN+rVV10", "starting_structure": "a calculated one from the Alexandria database"}, "values": {"mean_charges_e": {"Cs": 0.86, "Th": 2.37, "I": -0.65, "Br": -0.7}, "mean_basin_volumes_Å3": {"Cs": 41.1, "Th": 21.3, "I": 50.7, "Br": 41.8}}, "ground_state": {"method": "r²SCAN+rVV10", "program": "our DFT code", "energy_above_hull_meV_per_atom": 7, "magnetic_order": "none"}, "run_times": {"this_property": ["Our DFT code, r²SCAN+rVV10 single point with Bader charges (9 atoms, 5×5×5 k-mesh): 36 s on 4 vCPUs (Intel Xeon)."]}}